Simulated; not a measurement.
{"material": "ZrPtGa", "structure_type": "space group P-62m", "space_group": "P-62m (189)", "method": "Plane-wave PAW DFT, on a perfect, fully ordered crystal. r²SCAN, PBEsol and RPBE each relaxed it at 0 K within its space group, and searched its primitive cell for a lower electronic or magnetic state. Each keeps its own lattice. The main method is r²SCAN, whose lattice and moments any further method takes, with no such search. Spin–orbit coupling is left out unless it's named. The linearised Boltzmann equation was solved with harmonic phonons and their couplings from density-functional perturbation theory. It leaves out thermal expansion, anharmonicity, defects, and scattering by other electrons or by spins. A mean resistivity is that of the mean conductivity. A mean free path is the Fermi surface's ρλ over the resistivity, unless it's weighted by the current.", "lab_check": "This method missed its lab check. At room temperature the main method differed from the measured phonon-limited resistivities of 10 compounds by a factor of 1.6 on average (7 too low). Studies of one compound can differ by 70%. It differed from 16 less certain values, most of which include defects' resistance, by a factor of 1.9 on average (15 too low).", "conventional_cell_by_method": {"r²SCAN": {"a_A": 7.1277, "c_A": 3.6007}, "PBEsol": {"a_A": 7.101, "c_A": 3.5555}, "RPBE": {"a_A": 7.231, "c_A": 3.6249}}, "primitive_cell_in_r²SCAN": {"vectors_A": [[7.1277, 0.0, 0.0], [-3.5638, 6.1727, 0.0], [0.0, 0.0, 3.6007]], "fractional_sites": [["Zr", 0.3967, 0.0, 0.0], ["Zr", 0.0, 0.3967, 0.0], ["Zr", 0.6033, 0.6033, 0.0], ["Pt", 0.0, 0.0, 0.0], ["Pt", 0.3333, 0.6667, 0.5], ["Pt", 0.6667, 0.3333, 0.5], ["Ga", 0.7358, 0.0, 0.5], ["Ga", 0.0, 0.7358, 0.5], ["Ga", 0.2642, 0.2642, 0.5]]}, "doubts": ["Some of these results are doubtful; see the notes after them."], "no_result_at_295_K": {"r²SCAN": "Its harmonic phonons have imaginary modes, of up to 8.1i meV, beside which the resistivity has no converged value. With any such modes left out, the bulk's mean came to 64 µΩ cm at 295 K, which may be far off.", "PBEsol": "Its harmonic phonons have imaginary modes, of up to 8.3i meV, beside which the resistivity has no converged value. With any such modes left out, the bulk's mean came to 57.4 µΩ cm at 295 K, which may be far off.", "RPBE": "Its harmonic phonons have imaginary modes, of up to 7.5i meV, beside which the resistivity has no converged value. With any such modes left out, the bulk's mean came to 64.9 µΩ cm at 295 K, which may be far off.", "r²SCAN with spin–orbit coupling": "Its harmonic phonons have imaginary modes, of up to 8.4i meV, beside which the resistivity has no converged value. With any such modes left out, the bulk's mean came to 60.7 µΩ cm at 295 K, which may be far off."}, "no_result_at_373_K": {"r²SCAN": "Its harmonic phonons have imaginary modes, of up to 8.1i meV, beside which the resistivity has no converged value. With any such modes left out, the bulk's mean came to 78.4 µΩ cm at 373 K, which may be far off.", "PBEsol": "Its harmonic phonons have imaginary modes, of up to 8.3i meV, beside which the resistivity has no converged value. With any such modes left out, the bulk's mean came to 71.7 µΩ cm at 373 K, which may be far off.", "RPBE": "Its harmonic phonons have imaginary modes, of up to 7.5i meV, beside which the resistivity has no converged value. With any such modes left out, the bulk's mean came to 80.9 µΩ cm at 373 K, which may be far off.", "r²SCAN with spin–orbit coupling": "Its harmonic phonons have imaginary modes, of up to 8.5i meV, beside which the resistivity has no converged value. With any such modes left out, the bulk's mean came to 74.7 µΩ cm at 373 K, which may be far off."}, "no_result_at_673_K": {"r²SCAN": "Its harmonic phonons have imaginary modes, of up to 8.4i meV, beside which the resistivity has no converged value. With any such modes left out, the bulk's mean came to 135 µΩ cm at 673 K, which may be far off.", "PBEsol": "Its harmonic phonons have imaginary modes, of up to 8.5i meV, beside which the resistivity has no converged value. With any such modes left out, the bulk's mean came to 124 µΩ cm at 673 K, which may be far off.", "RPBE": "Its harmonic phonons have imaginary modes, of up to 7.8i meV, beside which the resistivity has no converged value. With any such modes left out, the bulk's mean came to 138 µΩ cm at 673 K, which may be far off.", "r²SCAN with spin–orbit coupling": "Its harmonic phonons have imaginary modes, of up to 8.7i meV, beside which the resistivity has no converged value. With any such modes left out, the bulk's mean came to 126 µΩ cm at 673 K, which may be far off."}, "notes_on_the_results": {"doubts": ["In r²SCAN, PBEsol and r²SCAN with spin–orbit coupling the program warned that its phonons hadn't converged with their meshes.", "Its lattice has imaginary harmonic phonons at 295 K in r²SCAN, PBEsol, RPBE and r²SCAN with spin–orbit coupling, of up to 8.4i meV. Whether the real crystal keeps this structure wasn't calculated."]}, "run_times": ["r²SCAN relaxation of the crystal, with a search for lower electronic states, in the DFT code (9 atoms): 208 s on 32 vCPUs (AMD EPYC 9755).", "PBEsol relaxation of the crystal, with a search for lower electronic states, in the DFT code (9 atoms): 183 s on 32 vCPUs (Intel Xeon).", "RPBE relaxation of the crystal, with a search for lower electronic states, in the DFT code (9 atoms): 102 s on 32 vCPUs (AMD EPYC).", "r²SCAN phonons and phonon-limited resistivity, in the DFT code, 2 runs (9 atoms): 345 to 440 s each on one H100.", "PBEsol phonons and phonon-limited resistivity, in the DFT code, 2 runs (9 atoms): 227 to 258 s each on one H100.", "RPBE phonons and phonon-limited resistivity, in the DFT code, 2 runs (9 atoms): 244 to 248 s each on one H100.", "r²SCAN with spin–orbit coupling phonons and phonon-limited resistivity, in the DFT code, 2 runs (9 atoms): 1,562 to 2,438 s each on one H100.", "phonons and phonon-limited resistivity in the DFT code, with no result as it passed its time limit, 2 runs: 43,204 s each on 32 vCPUs (Intel Xeon).", "phonons and phonon-limited resistivity in the DFT code, with no result as it ran out of memory, 2 runs: 1,220 to 1,226 s each on one H100.", "r²SCAN phonons and phonon-limited resistivity, in the DFT code, in which at least one calculation stopped for want of memory: 21,074 s on 32 vCPUs (AMD EPYC)."]}